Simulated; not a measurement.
{"formula": "Pd8Au2As", "space_group": "P4/mmm", "property": "Mössbauer parameters", "of": {"nucleus": "197Au"}, "method": {"name": "r²SCAN", "program": "dft", "known_error": "Those of linear gold(I) were 11 to 38% too small, and those of square-planar gold(III) up to 1.9 mm/s off, most of all where the measured one is near zero."}, "notes": ["Spin–orbit coupling is left out, which can move the gradients at and beside Au. In our tests it moved some heavy elements' by next to nothing, and Bi's in Bi₂Se₃ by over half."], "caution": "Some of these results are doubtful; see the notes after them.", "values": {"sites": {"Au": {"isomer_shift_mm_per_s": null, "quadrupole_splitting_mm_per_s": 0.12}}}, "structure": {"cell": {"a": 3.983, "c": 10.956}, "sites": [["Pd", "2e", 0, 0.5, 0.5], ["Pd", "2g", 0, 0, 0.3183], ["Pd", "4i", 0, 0.5, 0.1347], ["Au", "2h", 0.5, 0.5, 0.3206], ["As", "1a", 0, 0, 0]], "relaxed_in": "r²SCAN", "starting_structure": "a guess, made by putting other elements into another crystal's structure, and relaxing or resizing it with learned potentials"}, "ground_state": {"method": "r²SCAN", "program": "dft", "energy_above_hull_meV_per_atom": 0, "magnetic_order": "none"}, "notes_on_the_results": {"notes": ["The parameters are for atoms at rest. Velocities are for the γ ray of 77.3 keV. The splitting has the sign of eQVzz, for the ground level's tabulated quadrupole moment Q of +547 mb (Stone, IAEA, INDC(NDS)-0833, 2021).", "At Au the isomer shift comes out as +0.91 mm/s.", "At Au, a coarser mesh of k-points changes the quadrupole splitting by 0.05 mm/s.", "So its gradient, in 10²¹ V/m², isn't given as a value: Vzz = +1.17 along c and η = 0.", "By Löwdin's projections in the DFT code, Au's d orbitals hold 9.71 electrons, and dxy + dx²−y² − (dxz + dyz)/2 − dz² is 0.00, with z along the axis of Vzz. These counts move charge from anions to cations, so they compare only between sites with like neighbours, and to about 0.03 electron. A positive imbalance makes Vzz more positive, but uneven p orbitals, which aren't counted, often outweigh it.", "The isomer shift is against a source in Pt, from the density at the nucleus by a straight line that is fitted to the measured shifts of 12 sites. It misses those by nearly a fifth of their range, so the shift isn't given as a value."]}, "run_times": {"this_property": ["r²SCAN single point with electric field gradients (11 atoms, 1,024 k-points): 1.7 min on 4 vCPUs (Intel Xeon).", "r²SCAN single point with electric field gradients on a coarser k-mesh as a check (11 atoms, 486 k-points): 65 s on 4 vCPUs (Intel Xeon).", "r²SCAN single point (11 atoms, 486 k-points): 32 s on 4 vCPUs (AMD EPYC).", "Together these used 13 vCPU-minutes."]}}